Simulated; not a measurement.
{"formula": "BaNd2CoO5", "space_group": "Immm", "property": "electronic permittivity and Born charges", "method": {"name": "HSE06 perturbation theory, with the ions held, on the structure from r²SCAN+U (U = 2.3 eV on Co), in its magnetic order and averaged over that order's domains", "program": "our DFT code", "known_error": "In our tests of HSE06 on 15 magnetic insulators, beside four in which it gave no value or didn't finish, the electronic permittivity was typically 6% from the measured one, and no crystal's mean error was much over 10%, except in two compounds of Eu, whose values were 20 and 51% too high, but no tested crystal had 4f in the core."}, "notes": ["The indices and the reflectance, at normal incidence, hold well below the gap and above the vibrations, and the polarisability is by Clausius and Mossotti's relation. A single permittivity is a mean over directions, and the single index and the reflectance follow from the mean electronic permittivity. The principal indices are listed lowest first, and the birefringence is their spread.", "Tensors have x along a and y in the plane of a and b, and a Born tensor is that of the atom at its site's listed position, with a row for each direction of the field. An element's sites are numbered in the structure's order.", "The remaining notes are on the crystal's structure and ground state.", "Nd is calculated as trivalent, with its 4f electrons held in the core, so their moment and levels are left out. Its PAW file is pslibrary's, regenerated with an added f projector that was set by agreement with VASP.", "In our tests on oxides, the gap in r²SCAN with a U missed measured ones by 0.5 eV on average, and was about as often too wide as too narrow.", "r²SCAN+U can choose the wrong magnetic order, or give one to a crystal that really has none."], "caution": "Some of these results are doubtful; see the notes after them.", "values": {"electronic_permittivity": 4.22, "refractive_index": 2.05, "principal_refractive_indices": [2.034, 2.062, 2.063], "birefringence": 0.029, "reflectance_below_the_gap": 0.119, "electronic_polarisability_Å3_per_formula_unit": 16.7, "electronic_permittivity_tensor": [[4.25, 0, 0], [0, 4.14, 0], [0, 0, 4.26]], "born_charges_e": [{"site": "Ba", "mean": 2.85, "tensor": [[2.74, 0, 0], [0, 3.19, 0], [0, 0, 2.62]]}, {"site": "Nd", "mean": 3.79, "tensor": [[3.75, 0, 0], [0, 3.67, 0], [0, 0, 3.96]]}, {"site": "Co", "mean": 2.02, "tensor": [[2.34, 0, 0], [0, 1.68, 0], [0, 0, 2.05]]}, {"site": "O1", "mean": -2.41, "tensor": [[-2.86, 0, 0], [0, -1.68, 0], [0, 0, -2.69]]}, {"site": "O2", "mean": -2.51, "tensor": [[-2.43, 0, 0], [0, -2.63, 0.41], [0, 0.44, -2.47]]}]}, "structure": {"cell": {"a": 3.818, "b": 5.963, "c": 11.87}, "sites": [["Ba", "2a", 0, 0, 0], ["Nd", "4j", 0.5, 0, 0.2971], ["Co", "2c", 0.5, 0.5, 0], ["O", "2d", 0.5, 0, 0.5], ["O", "8l", 0, 0.2428, 0.3543]], "relaxed_in": "r²SCAN+U (U = 2.3 eV on Co)", "starting_structure": "a measured one from the Crystallography Open Database"}, "ground_state": {"method": "r²SCAN+U", "program": "our DFT code", "energy_above_hull_meV_per_atom": 0, "magnetic_order_without_4f_moments": "antiferromagnetic"}, "notes_on_the_results": {"notes": ["The structure's stability wasn't tested in HSE06. In r²SCAN+U a vibration at Γ is imaginary, at 54i cm⁻¹."]}, "run_times": {"this_property": ["Our DFT code, HSE06 single point (18 atoms, 18 k-points, spin-polarised): 2.0 min on 16 vCPUs (Intel Xeon).", "Our DFT code, HSE06 DFPT permittivity and Born charges with their ground state (18 atoms, 18 k-points, spin-polarised): 6.2 min on 32 vCPUs (Intel Xeon).", "Together these used 3.9 vCPU-hours."]}}